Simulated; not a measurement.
{"formula": "Cu3Au2Ga2", "space_group": "C2/m", "property": "plasma frequency and Fermi velocity", "method": {"name": "r²SCAN", "program": "The DFT code and BoltzTraP2 26.3.1", "known_error": "In our tests on 28 metals, its plasma frequencies missed the measured ones by 13% in the median and were mostly too high, most of all in the magnets Fe and FeSn, at 1.7 and 2.6 times the measured."}, "notes": ["BoltzTraP2 interpolated the bands from 4446 irreducible k-points. The sums over the Fermi surface are at 300 K, without spin–orbit coupling. The plasma frequency is Drude's, unscreened. All electrons are taken to have one mean free path λ, which isn't calculated. Correlations that make electrons heavier are left out."], "caution": "The crystal's structure or ground state is in some doubt; see the notes after the results.", "values": {"plasma_frequency_eV": 6.77, "rms_fermi_velocity_1e5_m_per_s": 9.86, "resistivity_times_mean_free_path_1e-16_ohm_m2": 11.1, "lowest_plasma_frequency_eV": 6.56, "highest_plasma_frequency_eV": 7.08, "resistivity_times_mean_free_path_along_best_axis_1e-16_ohm_m2": 10.4, "resistivity_times_mean_free_path_along_worst_axis_1e-16_ohm_m2": 11.7}, "structure": {"cell": {"a": 8.821, "b": 3.528, "c": 6.459, "beta": 95.79}, "sites": [["Cu", "2a", 0, 0, 0], ["Cu", "4i", 0.2907, 0, 0.8854], ["Au", "4i", 0.1359, 0, 0.3976], ["Ga", "4i", 0.4152, 0, 0.2618]], "relaxed_in": "r²SCAN", "starting_structure": "a calculated one from the Alexandria database"}, "ground_state": {"method": "r²SCAN", "program": "dft", "energy_above_hull_meV_per_atom": 49, "magnetic_order": "none"}, "notes_on_the_results": {"notes": ["The plasma frequency is 7.08 eV normal to the bc plane, 6.66 along c and 6.56 along b, with a root mean square of 6.77. On their own k-mesh, these sums have 0.26 states per eV and atom at the Fermi level.", "The resistivity times λ is 10.4 × 10⁻¹⁶ Ω m² normal to the bc plane, 11.3 along c and 11.7 along b, with a harmonic mean of 11.1.", "The remaining notes are on the crystal's structure and ground state.", "The crystal's relaxation moved far from the starting structure."]}, "run_times": {"this_property": ["r²SCAN single point with band energies, 11 runs (7 atoms, 450 k-points): from 11 s (bands at 578 k-points) to 20 s (bands at 1,111 k-points) on 16 vCPUs (AMD EPYC), summing to 2.7 min.", "BoltzTraP2, band interpolation and Boltzmann transport, 3 runs (7 atoms): from 9 s (4 bands, 216 irreducible k-points) to 17 s (5 bands, 1,573 irreducible k-points) on 4 vCPUs (AMD EPYC), summing to 37 s.", "BoltzTraP2, band interpolation and Boltzmann transport (7 atoms, 5 bands, 4,446 irreducible k-points): 52 s on 32 vCPUs (Intel Xeon).", "Together these used 73 vCPU-minutes."]}}